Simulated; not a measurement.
{"series": "Permittivity and gap: perovskite CaTiO₃ with n times 1 La for Ca and 1 Sc for Ti, with its cations in a quasi-random order, stress-free", "what_changes": "the share", "about": "These values are gathered from the members' own records, and the series may have further members that aren't given here. A pair of members is compared in the methods that have both. The methods disagree on it if two put it in opposite orders, each by more than any stated margin, and it's otherwise too close to tell if one is within that margin. Signs are counted likewise. A percentage is null where the mean size is within the margin. Agreement between methods doesn't show that they're right.", "quantities": [{"quantity": "1000 over the mean static permittivity", "methods_and_checks": [{"for": ["n = 0"], "about": "DFT in VASP at 0 K, in small ordered cells, from structures that the learned potential PET-MAD proposed. Each functional has its own relaxations. A ferroelectric cell's permittivity is that of one frozen domain. So a dopant or strain that makes it more polar can lower it here, and yet raise it at room temperature, by bringing the Curie point nearer. No such permittivity has a check against measurements. Of the checks against measurements that bear on such cells, r²SCAN+rVV10 passed 2 and missed 2, as the members' records say. Undoped CaTiO₃'s permittivity in r²SCAN+rVV10 is about 290 to 590 along its axes, against a measured 170 at room temperature (quoted by Železný and others)."}, {"for": ["n = 1 in 8 formula units, Ca₇LaTi₇ScO₂₄", "n = 2 in 8 formula units, Ca₆La₂Ti₆Sc₂O₂₄", "n = 4 in 8 formula units, Ca₄La₄Ti₄Sc₄O₂₄"], "about": "DFT in VASP at 0 K, in small ordered cells, from structures that the learned potential PET-MAD proposed. Each functional has its own relaxations. A ferroelectric cell's permittivity is that of one frozen domain. So a dopant or strain that makes it more polar can lower it here, and yet raise it at room temperature, by bringing the Curie point nearer. No such permittivity has a check against measurements. Of the checks against measurements that bear on such cells, r²SCAN+rVV10 passed 2 and missed 3, as the members' records say. It missed the check of changes with doping and alloying. A doped cell is one arrangement in one shape of cell, either of which can decide the sign of a change. Undoped CaTiO₃'s permittivity in r²SCAN+rVV10 is about 290 to 590 along its axes, against a measured 170 at room temperature (quoted by Železný and others)."}], "members": [{"member": "n = 0", "note": "In PBEsol a direction is too flat to resolve, so the value may be as low as 0. Its own record lists a doubt.", "PBEsol": 0.2, "LDA": 5.2}, {"member": "n = 1 in 8 formula units, Ca₇LaTi₇ScO₂₄", "note": "By formal charges, its ions' shifts give a polarisation in µC/cm² of 6 in r²SCAN+rVV10, 7.4 in PBEsol and 1.5 in the LDA. Its own record lists a doubt.", "PBEsol": 5.4, "LDA": 4.2}, {"member": "n = 2 in 8 formula units, Ca₆La₂Ti₆Sc₂O₂₄", "note": "As the cell repeats, its added La and Sc atoms form endless rows of sites under 4 Å apart. By formal charges, its ions' shifts give a polarisation in µC/cm² of 7.5 in r²SCAN+rVV10, 8.5 in PBEsol and 3.8 in the LDA. Its own record lists a doubt.", "PBEsol": 8.0, "LDA": 3.7}, {"member": "n = 4 in 8 formula units, Ca₄La₄Ti₄Sc₄O₂₄", "note": "As the cell repeats, its added La and Sc atoms form an endless network of sites under 4 Å apart. By formal charges, its ions' shifts give a polarisation in µC/cm² of 4.9 in r²SCAN+rVV10, 6.2 in PBEsol and 3.7 in the LDA. Its own record lists a doubt.", "PBEsol": 17.6, "LDA": 9.1}], "agreement": {"margin": 0.3, "all methods": {"on_each_member's_sign": {"agree": 3, "disagree": 0, "too_close_to_tell": 1}, "on_each_pair's_order": {"agree": 3, "disagree": 3}}}}, {"quantity": "the permittivity between fields of ±1 MV/cm along the most polarisable axis", "methods_and_checks": [{"for": ["n = 0"], "about": "DFT in VASP at 0 K, in small ordered cells, from structures that the learned potential PET-MAD proposed. Each functional has its own relaxations. Of the checks against measurements that bear on such cells, r²SCAN+rVV10 passed none and missed 1, as the members' records say."}, {"for": ["n = 1 in 8 formula units, Ca₇LaTi₇ScO₂₄", "n = 2 in 8 formula units, Ca₆La₂Ti₆Sc₂O₂₄", "n = 4 in 8 formula units, Ca₄La₄Ti₄Sc₄O₂₄"], "about": "DFT in VASP at 0 K, in small ordered cells, from structures that the learned potential PET-MAD proposed. Each functional has its own relaxations. Of the checks against measurements that bear on such cells, r²SCAN+rVV10 passed none and missed 1, as the members' records say. A doped cell is one arrangement in one shape of cell, either of which can decide the sign of a change."}], "members": [{"member": "n = 0", "note": "Its own record lists a doubt.", "PBEsol": 208.0, "LDA": 149.0}, {"member": "n = 1 in 8 formula units, Ca₇LaTi₇ScO₂₄", "note": "The field switches it in PBEsol. Its own record lists a doubt.", "PBEsol": 157.0, "LDA": 121.0}, {"member": "n = 2 in 8 formula units, Ca₆La₂Ti₆Sc₂O₂₄", "note": "As the cell repeats, its added La and Sc atoms form endless rows of sites under 4 Å apart. The field switches it in r²SCAN+rVV10 and PBEsol. Its own record lists a doubt.", "PBEsol": 186.0, "LDA": 151.0}, {"member": "n = 4 in 8 formula units, Ca₄La₄Ti₄Sc₄O₂₄", "note": "As the cell repeats, its added La and Sc atoms form an endless network of sites under 4 Å apart. The field switches it in r²SCAN+rVV10 and PBEsol. Its own record lists a doubt.", "PBEsol": 90.0, "LDA": 76.2}], "agreement": {"margin": 4.5, "all methods": {"on_each_member's_sign": {"agree": 4, "disagree": 0}, "on_each_pair's_order": {"agree": 5, "disagree": 0, "too_close_to_tell": 1}}}}, {"quantity": "the gap, in eV", "methods_and_checks": [{"for": ["n = 0"], "about": "DFT in VASP at 0 K, in small ordered cells, from structures that the learned potential PET-MAD proposed. Each functional has its own relaxations, but for the hybrids and any G₀W₀, which are on the r²SCAN+rVV10 structures. Of the checks against measurements that bear on such cells, HSE06 passed 1 and missed none, as the members' records say."}, {"for": ["n = 1 in 8 formula units, Ca₇LaTi₇ScO₂₄", "n = 2 in 8 formula units, Ca₆La₂Ti₆Sc₂O₂₄", "n = 4 in 8 formula units, Ca₄La₄Ti₄Sc₄O₂₄"], "about": "DFT in VASP at 0 K, in small ordered cells, from structures that the learned potential PET-MAD proposed. Each functional has its own relaxations, but for the hybrids and any G₀W₀, which are on the r²SCAN+rVV10 structures. Of the checks against measurements that bear on such cells, HSE06 passed 1 and missed none, as the members' records say. A doped cell is one arrangement in one shape of cell, either of which can decide the sign of a change."}], "members": [{"member": "n = 0", "note": "Its own record lists a doubt.", "PBEsol": 2.43, "LDA": 2.42, "HSE06": 3.97, "dielectric-dependent hybrid": 3.86}, {"member": "n = 1 in 8 formula units, Ca₇LaTi₇ScO₂₄", "note": "Its own record lists a doubt.", "PBEsol": 2.34, "LDA": 2.26, "HSE06": 3.88, "dielectric-dependent hybrid": 3.86}, {"member": "n = 2 in 8 formula units, Ca₆La₂Ti₆Sc₂O₂₄", "note": "As the cell repeats, its added La and Sc atoms form endless rows of sites under 4 Å apart. Its own record lists a doubt.", "PBEsol": 2.2, "LDA": 2.06, "HSE06": 3.74, "dielectric-dependent hybrid": 3.8}, {"member": "n = 4 in 8 formula units, Ca₄La₄Ti₄Sc₄O₂₄", "note": "As the cell repeats, its added La and Sc atoms form an endless network of sites under 4 Å apart. Its own record lists a doubt.", "PBEsol": 2.55, "LDA": 2.42, "HSE06": 4.09, "dielectric-dependent hybrid": 4.21}], "agreement": {"margin": 0.02, "all methods": {"on_each_member's_sign": {"agree": 4, "disagree": 0}, "on_each_pair's_order": {"agree": 4, "disagree": 0, "too_close_to_tell": 2}}}}]}